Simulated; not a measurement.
{"formula": "SrMn2Si2", "space_group": "I4/mmm", "property": "plasma frequency and Fermi velocity", "method": {"name": "r²SCAN", "program": "The DFT code and BoltzTraP2 26.3.1", "known_error": "In our tests on 28 metals, its plasma frequencies missed the measured ones by 13% in the median and were mostly too high, most of all in the magnets Fe and FeSn, at 1.7 and 2.6 times the measured."}, "notes": ["BoltzTraP2 interpolated the bands from 1391 irreducible k-points. The sums over the Fermi surface are at 300 K, without spin–orbit coupling. The plasma frequency is Drude's, unscreened. All electrons are taken to have one mean free path λ, which isn't calculated. Correlations that make electrons heavier are left out.", "These are the figures of the magnetic order that is given, and can change much with that order.", "The remaining notes are on the crystal's structure and ground state.", "r²SCAN can give a metal moments that are too large, or that the real one lacks, and can choose the wrong order.", "r²SCAN's large moments on Mn made several metals' volumes over 5% too large in our tests."], "caution": "Some of these results are doubtful; see the notes after them.", "structure": {"cell": {"a": 4.253, "c": 10.524}, "sites": [["Sr", "2a", 0, 0, 0], ["Mn", "4d", 0, 0.5, 0.25], ["Si", "4e", 0, 0, 0.3805]], "relaxed_in": "r²SCAN", "starting_structure": "a calculated one from the Open Quantum Materials Database"}, "values": {"plasma_frequency_eV": 1.3, "rms_fermi_velocity_1e5_m_per_s": 2.39, "resistivity_times_mean_free_path_1e-16_ohm_m2": 73.6, "lowest_plasma_frequency_eV": 1.15, "highest_plasma_frequency_eV": 1.37, "resistivity_times_mean_free_path_along_best_axis_1e-16_ohm_m2": 67.8, "resistivity_times_mean_free_path_along_worst_axis_1e-16_ohm_m2": 88.7}, "ground_state": {"method": "r²SCAN", "program": "dft", "energy_above_hull_meV_per_atom": 0, "magnetic_order": "antiferromagnetic"}, "notes_on_the_results": {"notes": ["The plasma frequency is 1.37 eV in the ab plane and 1.15 along c, with a root mean square of 1.30. On their own k-mesh, these sums have 0.21 states per eV and atom at the Fermi level.", "The resistivity times λ is 67.8 × 10⁻¹⁶ Ω m² in the ab plane and 88.7 along c, with a harmonic mean of 73.6.", "In this method it has few carriers, whose number rests on a slight overlap of the bands, so these figures are only rough."]}, "run_times": {"this_property": ["r²SCAN single point with band energies (5 atoms, 972 k-points, bands at 89 k-points, spin-polarised): 18 s on 4 vCPUs (AMD EPYC).", "r²SCAN single point with band energies, 6 runs (5 atoms, 972 k-points, spin-polarised): from 13 s (bands at 320 k-points) to 30 s (bands at 1,391 k-points) on 16 vCPUs (AMD EPYC), summing to 1.7 min.", "BoltzTraP2, band interpolation and Boltzmann transport, 4 runs (5 atoms, 8 bands): from 4 s (89 irreducible k-points) to 17 s (1,391 irreducible k-points) on 4 vCPUs (AMD EPYC), summing to 31 s.", "Together these used 30 vCPU-minutes."]}}